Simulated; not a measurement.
{"formula": "Ag6MnBr12", "space_group": "R-3", "property": "relaxed structure and formation energy", "method": {"name": "r²SCAN+U+rVV10 (U = 1.7 eV on Mn)", "program": "dft", "known_error": "On oxides and halides with a U in our tests, it missed measured formation enthalpies by 0.03 eV per atom and volumes by 2% on average. Its competing phases and elements may have used any of our builds. Put on one zero, their energies agreed within 0.13 meV per atom in nine of ten, but about one magnetic run in fifty ended in another state."}, "notes": ["A learned potential took the relaxation's first steps, and DFT finished it. No distortion of lower symmetry was looked for, except any that an order of spins or orbitals brings, so the crystal may be unstable against one.", "The hull is built from a list of measured and predicted phases of these elements, in the same method. Most of those were relaxed by a learned potential and then loosely by DFT, which in a few left the potential's cell as it was.", "The energies of the metals with a U, and of O₂, F₂ and Cl₂, each have a shift that is fitted to measured formation enthalpies.", "The states at the Fermi level are averaged over about 0.1 eV.", "A label such as Br1 counts that element's sites, in the structure's order.", "The formation energy is relative to fcc Ag, Mn's fitted energy and solid Br₂.", "r²SCAN+U+rVV10 can choose the wrong magnetic order, or give one to a crystal that really has none."], "caution": "Some of these results are doubtful; see the notes after them.", "structure": {"cell": {"a": 11.695, "c": 12.838}, "sites": [["Ag", "18f", 0.0293, 0.266, 0.6681], ["Mn", "3a", 0, 0, 0], ["Br", "18f", 0.0106, 0.1885, 0.3749], ["Br", "18f", -0.0031, 0.1822, 0.882]], "relaxed_in": "r²SCAN+U+rVV10 (U = 1.7 eV on Mn)", "before_relaxation": {"source": "a calculated one from the Alexandria database", "space_group": "R-3", "cell": {"a": 11.424, "c": 15.738}, "sites": [["Ag", "18f", 0.0392, 0.2656, 0.665], ["Mn", "3a", 0, 0, 0], ["Br", "18f", 0.0227, 0.2023, 0.388], ["Br", "18f", 0.0779, 0.2019, 0.9067]]}}, "values": {"formation_energy_eV_per_atom": -0.446, "energy_above_hull_meV_per_atom": 46, "band_gap_eV": 0.0, "states_at_fermi_level_per_eV_per_atom": 0.64, "unenhanced_sommerfeld_coefficient_mJ_per_K2_per_mol_of_atoms": 1.51, "density_g_per_cm3": 5.44, "volume_Å3_per_atom": 26.68, "magnetic_order": "ferromagnetic", "kind_of_order_is_decided_in_this_method": true, "net_moment_μB_per_formula_unit": 3.79, "dimensions_of_bonding": 3, "is_polar": false, "nearest_neighbours_Å": {"Ag–Br": 2.6, "Mn–Br": 2.63}, "neighbours": {"Ag": "6 Br (5 at 2.60 to 2.88 and 1 at 3.53 Å) [1 more Br at 3.85 Å]", "Mn": "6 Br at 2.63 Å [MnBr₆ octahedron]", "Br1": "3 Ag (1 at 2.60, 1 at 2.61 and 1 at 2.80 Å)", "Br2": "1 Mn at 2.63 Å and 3 Ag (1 at 2.67, 1 at 2.88 and 1 at 3.53 Å)"}, "shortest_distances_of_other_pairs_Å": {"Ag–Ag": 3.97}, "lowest_mixture_of_other_formulas": [{"formula": "Ag3Br4", "space_group": "C2/m", "share_of_atoms": 0.737, "formation_energy_eV_per_atom": -0.397, "structure_is_by_analogy": true}, {"formula": "MnBr2", "space_group": "P-3m1", "share_of_atoms": 0.158, "formation_energy_eV_per_atom": -1.259, "structure_is_from": "the Materials Project"}, {"formula": "Br2", "share_of_atoms": 0.105}], "energy_above_that_mixture_meV_per_atom": 46}, "notes_on_the_results": {"notes": ["The crystal's relaxation moved far from the starting structure.", "Through its 6 Br, Ag shares edges with 4 Ag and 1 Mn, and corners with 4 Ag (Ag–Br–Ag 113 to 143°) and 1 Mn. Through its 6 Br, Mn shares edges with 6 Ag, and corners with 6 Ag.", "The crystal's strongest bonds, judged by their lengths, formed layers before its relaxation, and now form a three-dimensional network. A bond that joins them, Ag–Br, has shortened from 3.94 to 2.88 Å.", "Occupations of the d shells' natural orbitals, out of 1 for each spin, with U = 1.7 eV on Mn: Mn, majority 1.00 × 3, 0.96 × 2 and minority 0.13 × 2, 0.03 × 3.", "The electrons with a U may settle in several states, and this is the lowest that a search found in this cell.", "The crystal comes out as a metal with its U, which suits insulators: a U favours moments, and an order of charges or orbitals that would open a gap can be missed."]}, "run_times": {"relaxation_and_ground_state": ["The learned potential PET-OMat, first guess at the structure, which DFT may not use (19 atoms): 8 s on 4 vCPUs (Intel Xeon).", "r²SCAN+U+rVV10 single point, 34 runs (spin-polarised): from 8 s (19 atoms, 32 k-points, light settings) to 7.9 min (76 atoms, 64 k-points) on 16 vCPUs, summing to 27 min.", "r²SCAN+U+rVV10 search for the lowest filling of the orbitals, 2 runs (19 atoms, spin-polarised, light settings): 46 s (4 k-points) and 63 s (2×2×2 k-mesh) on 4 vCPUs (Intel Xeon).", "r²SCAN+U+rVV10 relaxation, 2 runs (19 atoms, 81 k-points, spin-polarised): 20 s (2 steps) and 72 s (12 steps) on 16 vCPUs (Intel Xeon).", "r²SCAN+U+rVV10 single point with band energies, 4 runs (19 atoms, 256 k-points, spin-polarised): from 38 s (bands at 18 k-points) to 65 s (bands at 30 k-points) on 16 vCPUs (Intel Xeon), summing to 3.4 min.", "Together these used 8.6 vCPU-hours."]}}